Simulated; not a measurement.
{"formula": "Zr3NiSb7", "space_group": "Pnma", "property": "orbital make-up of the electronic states", "method": {"name": "r²SCAN, with Löwdin's projections of the states", "program": "our DFT code", "known_error": "In our tests on 61 crystals, our DFT code and VASP agreed within 0.05 eV on a centre and 1 point on a share nine times in ten, but another choice of orbitals often changes a share by 10 to 60% of itself, and typically moves a centre by 0.1 eV, or by 0.3 for an early metal's d and 0.7 for a metal's p."}, "notes": ["Our DFT code projects the states on free atoms' orbitals, made orthogonal by Löwdin's method, and our own script averages over energy, so counts and shares are approximate.", "A shell's centre is the mean energy of the middle 80% of its filled states, over all its element's atoms, and its marks are the means around their 10% and 90% points. Its count includes its share of the bonds, so a formally empty shell has one too.", "Energies are from the Fermi level, and states are counted down to −12 eV, or −17 for Zr 4d, Sb 5s and Sb 5p. A shell may have gaps between its marks, so its centre is a mean and needn't be a level. Weight in a distant band can pull a mark far out, and the centre too.", "Densities of states are of both spins, and are converged to about 5%, except beside narrow peaks and in dips. Those at the Fermi level are averaged over about 0.1 eV, so beside a steep edge they take in its tail.", "The rest of the states lies in shells that aren't named, such as most elements' outer s, or in no orbital, as between the atoms. Most metals' empty p shells aren't projected on, so their neighbours' counts and shares take in part of that weight.", "These states are calculated without spin–orbit coupling, which would split Sb 5p."], "structure": {"cell": {"a": 17.617, "b": 3.953, "c": 14.439}, "sites": [["Zr", "4c", 0.1077, 0.25, 0.0896], ["Zr", "4c", 0.1294, 0.25, 0.5291], ["Zr", "4c", 0.1533, 0.25, 0.8089], ["Ni", "4c", 0.0619, 0.25, 0.3112], ["Sb", "4c", 0.209, 0.25, 0.3136], ["Sb", "4c", 0.2528, 0.25, 0.9779], ["Sb", "4c", 0.272, 0.25, 0.6449], ["Sb", "4c", 0.4098, 0.25, 0.175], ["Sb", "4c", 0.4294, 0.25, 0.439], ["Sb", "4c", 0.4626, 0.25, 0.9229], ["Sb", "4c", 0.4782, 0.25, 0.7028]], "relaxed_in": "r²SCAN", "starting_structure": "a measured one from the Crystallography Open Database"}, "values": {"filled_shells": {"Zr 4d": {"electrons_per_atom": 3.2, "centre_eV": -2.29, "lower_mark_eV": -7.1, "upper_mark_eV": -0.5}, "Ni 3d": {"electrons_per_atom": 8.9, "centre_eV": -2.2, "lower_mark_eV": -3.5, "upper_mark_eV": -1.2}, "Sb 5s": {"electrons_per_atom": 1.6, "centre_eV": -9.54, "lower_mark_eV": -11.6, "upper_mark_eV": -5.2}, "Sb 5p": {"electrons_per_atom": 3.4, "centre_eV": -3.2, "lower_mark_eV": -6.7, "upper_mark_eV": -1.0}}, "states_at_the_fermi_level_per_eV_per_atom": 0.27, "mean_states_per_eV_per_atom_in_ranges_from_the_fermi_level": {"−1.5 to 0 eV": 0.58, "−0.3 to 0 eV": 0.34, "0 to 0.3 eV": 0.22, "0 to 1.5 eV": 0.41}, "shares_at_the_fermi_level_percent": {"Zr 4d": 45, "Sb 5p": 39, "Ni 3d": 7, "Sb 5s": 4, "the rest": 5}, "states_at_the_fermi_level_per_eV_per_atom_of_its_element": {"Zr 4d": 0.44, "Ni 3d": 0.2, "Sb 5s": 0.017, "Sb 5p": 0.17}}, "ground_state": {"method": "r²SCAN", "program": "our DFT code", "energy_above_hull_meV_per_atom": 14, "magnetic_order": "none"}, "notes_on_the_results": {"notes": ["Within 1.5 eV of the Fermi level the density of states, per eV and atom and averaged over about 0.1 eV, is highest (1.02) at the lower end of that range. Within 1.5 eV of the Fermi level it is lowest (0.19) at +0.20 eV."]}, "run_times": {"this_property": ["Our DFT code, r²SCAN single point with density of states (44 atoms, 81 k-points, 340-point k-mesh for the density of states): 9.1 min on 16 vCPUs (AMD EPYC)."]}}